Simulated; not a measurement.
{"formula": "C18H10O4", "space_group": "P-1", "property": "refractive index and optical absorption", "method": {"name": "r²SCAN+rVV10 by independent particles, moved to HSE06's gap, without excitons, local fields, phonons or spin–orbit coupling", "program": "dft", "known_error": "In our tests on three crystals of molecules or rare-gas atoms the refractive index was 6 to 9% too high, partly because their relaxed cells are denser than the measured ones."}, "notes": ["Local fields, which are strong in a molecule or a molecular ion, would lower the index most along its bonds, and can halve the birefringence, though they hardly changed a carbonate's.", "The onsets rest on HSE06's gap, which is too narrow in such crystals, and leave out excitons, which lower a real edge and so take back much of that error, or reverse it. In our two tests, that gap lay 0.3 and 0.4 eV above the measured edge of absorption.", "Coordinates of k are in the reciprocal axes of the conventional cell."], "caution": "The crystal's structure or ground state is in some doubt; see the notes after the results.", "structure": {"cell": {"a": 6.803, "b": 6.994, "c": 7.582, "alpha": 110.78, "beta": 94.21, "gamma": 110.38}, "sites": [["C", "2i", 0.0418, 0.0368, 0.1002], ["C", "2i", 0.129, 0.2542, 0.2263], ["C", "2i", 0.2086, 0.3564, 0.4332], ["C", "2i", 0.2311, 0.2694, 0.5691], ["C", "2i", 0.2328, 0.627, 0.3192], ["C", "2i", 0.2668, 0.586, 0.492], ["C", "2i", 0.3048, 0.4177, 0.7625], ["C", "2i", 0.3423, 0.7348, 0.685], ["C", "2i", 0.3573, 0.6469, 0.8209], ["H", "2i", 0.0415, 0.9156, 0.1582], ["H", "2i", 0.1962, 0.0935, 0.5252], ["H", "2i", 0.3212, 0.3555, 0.8724], ["H", "2i", 0.3889, 0.9121, 0.7257], ["H", "2i", 0.4077, 0.7547, 0.9741], ["O", "2i", 0.146, 0.4203, 0.1626], ["O", "2i", 0.2683, 0.7967, 0.2959]], "relaxed_in": "r²SCAN+rVV10", "starting_structure": "a measured one from the Crystallography Open Database"}, "values": {"refractive_index_at_long_wavelengths": 2.12, "electronic_permittivity": 4.75, "refractive_index_at_589_nm": 3.1, "refractive_index_at_589_nm_by_polarisation": {"at 14° from a": 1.6, "at 33° from b": 2.13, "at 60° from c": 5.56}, "birefringence_at_long_wavelengths": 1.254, "birefringence_at_589_nm": 3.964, "abbe_number": null, "onset_of_direct_absorption_at_1_per_μm_eV": 2.14, "onset_above_band_gap_eV": 0.17, "onset_of_direct_absorption_at_10_per_μm_eV": 2.17, "direct_absorption_at_589_nm_per_μm": 0, "efficiency_of_an_ideal_solar_cell_0.5_μm_thick_by_direct_absorption_percent": 17.2}, "ground_state": {"method": "r²SCAN+rVV10", "program": "dft", "energy_above_hull_meV_per_atom": 237, "magnetic_order": "none"}, "notes_on_the_results": {"notes": ["Every transition is moved up by 0.53 eV, which makes the least direct gap 2.14 eV, as in HSE06. The band gap in HSE06 is 1.97 eV, and without phonons nothing is absorbed between the two.", "The transition across r²SCAN+rVV10's least direct gap, at the zone-boundary point k = (0, 0, 0.5), is allowed: its Kane energy 2|p|²/m is 2.21 eV, as a mean over polarisations.", "Some polarisation reaches 1 per μm at 2.14 eV, and at 3.60 eV all of them do, a spread of 1.46 eV. The first polarisation lies at 61° from b and the last at 56° from b, 21° apart. In between, the strongest absorption falls back to 0.00 per μm, at 3.07 eV.", "Up to 9 eV, the mean ε₂, smoothed by 0.1 eV, has 7 peaks, of which the lowest in energy and the most prominent are 10 at 2.3 eV, 2.0 at 4.0 eV, 3.8 at 5.7 eV and 1.7 at 8.1 eV.", "The mean index doesn't rise from 656 nm to 486, where it is 2.56 and 2.06, so it has no Abbe number.", "The mean indices, the absorption, its onsets and the efficiency are from n and k averaged over the three principal polarisations, whose permittivities are the eigenvalues of the complex tensor. The electronic permittivity is the mean of those eigenvalues in the static limit, and so needn't be the mean index squared.", "Sunlight (AM1.5G) offers 15.2 mA/cm² above the band gap of 1.97 eV, of which a film 500 nm thick on a mirror, with no reflection at its front, absorbs 11.2 by direct transitions. With only the radiative loss of a perfect absorber with that gap, a film's efficiency would be 17.2%.", "At photon energies where a polarisation has a negative ε₁ and an ε₂ under 0.05, it reflects light and hardly absorbs it, so its k counts as zero in the absorption, the onsets and the efficiency.", "The remaining notes are on the crystal's structure and ground state.", "Its volume ends 5% smaller than in the measured structure from which it began. The calculation leaves out thermal and zero-point expansion.", "In our tests on crystals of molecules, so narrow a gap in r²SCAN+rVV10 was typically 25 to 40% narrower than HSE06's, which may itself be too narrow."]}, "run_times": {"this_property": ["HSE06 single point with band energies (32 atoms, 60 k-points, bands at 6 k-points): 21 s on 32 vCPUs (AMD EPYC).", "r²SCAN+rVV10 single point with independent-particle optics (32 atoms, 4×4×4 k-mesh, 130 bands, k·p interpolation between the k-points): 25 s on 16 vCPUs (AMD EPYC).", "r²SCAN+rVV10 single point with independent-particle optics (32 atoms, 4×4×4 k-mesh, 1 k-point for the optics, 42 empty bands): 15 s on 16 vCPUs (AMD EPYC).", "Together these used 22 vCPU-minutes."]}}